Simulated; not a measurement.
{"step": "ZrCp2Cl2* → ZrCpCl2* + (Cp)*", "abbreviations": {"Cp": "cyclopentadienyl, C5H5"}, "face": "ZrSi₂(021)", "about": "Part of a network of reactions for the thermal atomic layer deposition of ZrSi2 on itself. The slab was cut from the crystal at rev-vdW-DF2's lattice (a = 3.698, b = 14.789, c = 3.674 Å), and is 8.9 Å thick, with its lowest 56% of atoms held and Si outermost. In rev-vdW-DF2 it had the lowest surface energy, by only 2.8%, of 36 endings of 9 low-index faces that aren't polar, each in its smallest cell, at chemical potentials midway between those of the film's equilibria with its two neighbouring solids. In rev-vdW-DF2's tests of this slab with Cl, CO and an adatom, a finer k-mesh than the energies' moved an energy of adsorption by up to 0.02 eV (1.3%), a wider cell (where the site was the same) by 0.03 eV (2.3%), and more held layers by 0.10 eV (7.1%), where the percentages are of those energies' mean size. By rev-vdW-DF2's static energies this ending would take up more Si even at the film's Si-poor limit, so a lone fragment here binds to a face that would probably be partly covered.", "method": "Plane-wave PAW DFT in our DFT code. rev-vdW-DF2 made the structures and vibrations, from starts that learned potentials proposed, and r²SCAN+rVV10, optB88-vdW and RPBE are single points on those structures. optB88-vdW is close kin to rev-vdW-DF2, so their agreement shows little, and RPBE has no dispersion, so it binds large fragments too weakly. A star marks what is adsorbed. Each fragment is alone in its cell on a clean face, where a film that grows is crowded and rough. Energies are electronic, with no zero-point energy unless they say so. The slab is Zr30Si60, with its lowest 50 atoms held, in a cell of 1.53 nm² by 27.5 Å, with a dipole correction. Its k-mesh is 2×2 shifted for structures and 2×2 shifted for energies, which are extrapolated from a Gaussian smearing of 0.2 eV. Each energy had a search for lower electronic states. rev-vdW-DF2's also tested for a magnet, and the other methods have spin only where it found one. Wavenumbers are with the slab held still, so by the reduced mass the stretch of a bond to one of its atoms is too low, by up to about half where that atom is much the lighter. Reactants and products are each at their lowest found, and apart, from runs that aren't among those timed here. For a metal complex that any cycle doses, a whole silane, H2, O2, O3 and N2O, that is only among the forms in which it lands from the gas. Free molecules and solids were relaxed in rev-vdW-DF2 too, in cells and meshes of their own, and each method has one cutoff for them and the slab. Atoms count as bonded within 1.22 times the sum of their covalent radii plus 0.1 Å, and hollows of different stacking aren't told apart.", "search": "The learned potential PET-MAD began 32 scans, and refined the lowest. Another learned potential climbed from 32 copies of the lowest tops. A second search began from a low pose of ZrCp2Cl2* that DFT had relaxed. DFT tried 2 of the lowest paths, and a lower one may exist. Moves between sites and conformers are taken to be faster than the step. One calculator jumped between all these structures, which is the likely cause of any warning on its trajectory's energy.", "known_errors": ["Against 15 barriers of small molecules on Ru, Rh, Ir and NiAl, derived from measurements (three are those of functionals that match molecular beams, one of them RPBE), the mean absolute error was 0.41 eV (46% of the mean size) in rev-vdW-DF2, 0.50 (55%) in r²SCAN+rVV10, 0.35 (39%) in optB88-vdW and 0.16 (18%) in RPBE. On average rev-vdW-DF2 put the 7 from the gas 0.56 eV (77%) too low, the 5 splittings on the surface 0.29 eV (31%) too low and the 3 recombinations 0.28 eV (22%) too high. In rev-vdW-DF2, 29 differences between them of over 0.2 eV (0.87 on average) were 58% off, and 86% had the right sign. So rev-vdW-DF2 missed our pass mark (0.2 eV and 25%, with differences under 50% off and 85% right in sign). RPBE met it. Trends between faces are barely tested. No measured case had a halogen, a precursor or a large ligand, or was on Mo or a silicide.", "In all 26 whole reactions that were checked against tabulated enthalpies (of metal halides, carbonyls and RuO₄), all four methods put the way from the gaseous precursor to the film too far uphill, by a mean 1.6 to 1.9 eV a molecule (47% to 57% of the mean size). Their spread doesn't show this error, and how it's shared among the steps is unknown.", "A random 162 steps were searched again on PET-MAD alone, about three times as hard and from another seed. In rev-vdW-DF2 its top was over 0.1 eV lower (about 14% of a typical barrier) in 24, and that much higher in 11. Only 10 of the lower ones were converged saddles that lead to the products, and those were at most 0.5 eV lower.", "As a test of the program alone, VASP made r²SCAN+rVV10 single points on the same structures for 1099 steps of smaller fragments without spin. Its barriers differed from our DFT code's by a mean 0.004 eV (0.6% of their mean size), and by at most 0.03."], "outcome": "The top is a saddle that was converged on DFT's forces, with a negative curvature along its mode. DFT relaxations from its two sides gave the structures before and after it. Those could stop at 0.05 eV/Å, so either may be a shelf and no true minimum. The saddle's mode hardly changes the reacting Zr–C distance, so it's mainly another motion, such as a turn, a slide or an approach to the slab.", "reaction_energy_eV": {"rev-vdW-DF2": -0.93, "r²SCAN+rVV10": -0.97, "optB88-vdW": -0.8, "RPBE": -0.73, "range": "0.24 eV, 28% of their mean size (0.17 eV without RPBE)", "signs": "agree"}, "in_rev-vdW-DF2": {"apart": {"ZrCp2Cl2*": "Zr to 1 Si; Cl to 1 Zr (×2)", "ZrCpCl2*": "Zr to 3 Si and 3 Zr; Cl to 1 Zr (×2)", "(Cp)*": "C to 1 Si; C to 1 Zr"}, "along_the_path": {"before": {"eV_against_the_top_on_the_structures_mesh": -0.64, "parting_Zr1–C4_Å": 2.49, "bonded": "Cl to 1 Zr (×2)"}, "top": {"eV_against_the_top_on_the_structures_mesh": 0.0, "parting_Zr1–C4_Å": 2.5, "bonded": "Zr to 1 Si and 1 Zr; Cl to 1 Si and 1 Zr; Cl to 1 Zr"}, "after": {"eV_against_the_top_on_the_structures_mesh": -0.95, "parting_Zr1–C4_Å": 5.18, "bonded": "Zr to 3 Si and 3 Zr; C to 1 Si; C to 1 Zr; Cl to 1 Zr (×2)"}}, "at_the_top": {"bonds_to_the_slab_Å": {"Zr1–Si(s)": [3.18], "Zr1–Zr(s)": [3.7], "Cl22–Si(s)": [2.37], "Cl22–Zr(s)": [2.77], "Cl23–Zr(s)": [2.85]}, "own_bonds_Å": {"Zr1–C2": 2.54, "Zr1–C4": 2.5, "C2–C4": 1.44, "C4–C6": 1.42, "C6–C8": 1.41, "C2–C10": 1.42, "C8–C10": 1.41, "Zr1–C12": 2.51, "Zr1–C14": 2.51, "C12–C14": 1.42, "Zr1–C16": 2.52, "C14–C16": 1.42, "Zr1–C18": 2.52, "C16–C18": 1.42, "Zr1–C20": 2.52, "C12–C20": 1.42, "C18–C20": 1.42, "Zr1–Cl22": 2.66, "Zr1–Cl23": 2.47}, "bader_charge_e": -0.3, "bader_charges_e": {"Zr1": 1.92, "C2": -0.22, "C4": -0.22, "C6": -0.05, "C8": -0.09, "C10": -0.06, "C12": -0.14, "C14": -0.14, "C16": -0.13, "C18": -0.14, "C20": -0.15, "Cl22": -0.73, "Cl23": -0.68}, "work_function_eV": {"clean": 4.93, "with_it": 3.97}, "d_band_centre_of_the_bonded_atoms_when_clean_eV": 1.31, "largest_move_of_a_slab_atom_Å": 0.42, "wavenumbers_cm-1": "39i 34 43 52 64 85 96 103 124 141 146 151 161 163 196 221 260 268 295 306 317 565 585 591 594 700 735 759 802 807 814 822 826 830 832 834 885 894 906 996 1006 1010 1021 1047 1053 1064 1066 1117 1131 1243 1249 1330 1348 1366 1370 1413 1426 1429 1430 3100 3105 3114 3122 3129 3130 3135 3138 3142 3154", "structure_Å": "Zr1 0.00 0.00 2.26; C2 -0.07 1.98 3.85; H3 -0.97 1.79 4.43; C4 1.21 1.33 4.00; H5 1.47 0.55 4.71; C6 2.17 2.12 3.32; H7 3.22 1.88 3.20; C8 1.52 3.26 2.79; H9 2.01 4.09 2.28; C10 0.14 3.15 3.09; H11 -0.63 3.85 2.77; C12 -0.57 -2.39 2.77; H13 -0.18 -3.17 2.12; C14 0.08 -1.88 3.92; H15 1.06 -2.18 4.29; C16 -0.76 -0.89 4.49; H17 -0.55 -0.31 5.39; C18 -1.92 -0.78 3.69; H19 -2.75 -0.10 3.85; C20 -1.80 -1.71 2.63; H21 -2.54 -1.88 1.84; Cl22 -1.97 1.44 1.20; Cl23 2.26 -0.82 1.69; Zr(s) 1.83 0.14 -0.95; Si(s) -0.14 -1.75 -0.40; Zr(s) -0.96 2.62 -1.09; Si(s) -2.83 0.50 -0.79"}}, "notes": ["Whatever has over nine atoms other than H is in a wider cell than the rest. Each energy is taken against its own cell's clean slab.", "In RPBE the reactant lies above the free molecule at this structure, so that method's rates here mean little."], "run_times": ["a search for a fragment's poses with the learned potential PET-MAD (113 atoms): 1,289 s on 16 vCPUs (Intel Xeon).", "a search for a step's saddles with the learned potential PET-MAD, 3 runs (113 atoms): 2,203 to 2,481 s each on 16 vCPUs (AMD EPYC, Intel Xeon).", "rev-vdW-DF2 search for a saddle and its ends in our DFT code, with the learned potential PET-MAD choosing the steps, 3 runs (113 atoms): 1,552 to 6,089 s each on 16 vCPUs (AMD EPYC, Intel Xeon).", "rev-vdW-DF2 relaxation of a slab in our DFT code (90 atoms): 52 s on 16 vCPUs (AMD EPYC).", "rev-vdW-DF2 single point on a slab in our DFT code, with a search for lower electronic states, 3 runs (90 to 113 atoms): 38 to 269 s each on 16 vCPUs (AMD EPYC, Intel Xeon).", "r²SCAN+rVV10 single point on a slab in our DFT code, with a search for lower electronic states, 2 runs (90 to 113 atoms): 129 to 142 s each on 16 vCPUs (AMD EPYC).", "optB88-vdW single point on a slab in our DFT code, with a search for lower electronic states, 2 runs (90 to 113 atoms): 42 to 66 s each on 16 vCPUs (Intel Xeon).", "RPBE single point on a slab in our DFT code, with a search for lower electronic states, 2 runs (90 to 113 atoms): 37 to 39 s each on 16 vCPUs (AMD EPYC, Intel Xeon).", "searches for saddles and their ends with a learned potential, and not DFT (113 atoms): 46 s on one shared H100.", "rev-vdW-DF2 force constants of an adsorbate by finite differences in our DFT code, 4 runs (113 atoms): 474 to 2,357 s each on 16 vCPUs (AMD EPYC, Intel Xeon)."]}